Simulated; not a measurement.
{"formula": "Rb2BiScTe4", "space_group": "P2/m", "property": "spin–orbit splittings at the band edges", "method": {"name": "r²SCAN with spin–orbit coupling", "program": "dft", "known_error": "In our tests on 11 semiconductors with no atom heavier than tellurium, r²SCAN's split-off energies were typically 5% under the measured ones (in Carrier and Wei, arXiv:cond-mat/0403409), while its gaps are usually too narrow, and its spin splittings have had only one test against measurement (Sakano et al., arXiv:1205.3005)."}, "notes": ["The bands, and so the gap, were made self-consistent with spin–orbit coupling, with no atom moved.", "The crystal has an inversion, which with time reversal keeps every level twofold, so no band's spins are split.", "Coordinates of k are in the reciprocal axes of the conventional cell.", "The remaining notes are on the crystal's structure and ground state.", "Without spin–orbit coupling, the gap in r²SCAN+rVV10 of a compound of Pb, Bi or Po can be far wider than the real one, as it is in PbTe and Bi₂Te₃.", "With spin–orbit coupling a gap in r²SCAN+rVV10 is usually too narrow, so it needn't be nearer the real one than the gap without."], "structure": {"cell": {"a": 7.75, "b": 4.424, "c": 8.776, "beta": 106.65}, "sites": [["Rb", "1a", 0, 0, 0], ["Rb", "1e", 0.5, 0.5, 0], ["Bi", "1f", 0, 0.5, 0.5], ["Sc", "1g", 0.5, 0, 0.5], ["Te", "2m", 0.2492, 0, 0.7001], ["Te", "2n", 0.2825, 0.5, 0.3065]], "relaxed_in": "r²SCAN+rVV10", "starting_structure": "a calculated one from the Alexandria database"}, "values": {"r²SCAN_gap_without_the_coupling_eV": 1.78, "r²SCAN_gap_with_the_coupling_eV": 1.16, "valence_top_at": "zone-boundary point k = (0.5, 0, 0)", "conduction_bottom_at": "zone-boundary point k = (0.5, 0, 0)", "valence_spin_splitting_meV": 0, "valence_spin_splitting_coefficient_α_eV_Å": 0, "conduction_spin_splitting_meV": 0, "conduction_spin_splitting_coefficient_α_eV_Å": 0}, "ground_state": {"method": "r²SCAN+rVV10", "program": "dft", "energy_above_hull_meV_per_atom": 7, "magnetic_order": "none"}, "notes_on_the_results": {"notes": ["Without the coupling, the valence edge at the zone-boundary point k = (0.5, 0, 0) has three levels within 484 meV. With it, the second pair of levels there lies 225 meV lower than the first, and the third 856 meV lower. The closest fit to one threefold level has a split-off energy of 619 meV. That doesn't count as a value, since levels so far apart may be unrelated, and fit by chance.", "Without the coupling, the conduction edge isn't a threefold level that lies clear of the other bands, so it gets no split-off energy."]}, "run_times": {"this_property": ["r²SCAN single point, 2 runs (8 atoms): 10 s (32 k-points) and 16 s (140 k-points) on 4 vCPUs (Intel Xeon).", "r²SCAN single point with band energies (8 atoms, 32 k-points, bands at 97 k-points): 9 s on 16 vCPUs (Intel Xeon).", "r²SCAN single point with band energies, 2 runs (8 atoms, 32 k-points): 9 s (bands at 15 k-points) and 12 s (bands at 33 k-points) on 4 vCPUs (Intel Xeon).", "r²SCAN+SOC single point with band energies (8 atoms, 32 k-points, with a search for the band edges over many further k-points): 6 s on 16 vCPUs (AMD EPYC).", "Together these used 7.1 vCPU-minutes."]}}